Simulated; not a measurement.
{"material": "monolayer SnSe₂ on Mg(10-10)", "family": "contacts to monolayer semiconductors", "design": {"channel": "SnSe2", "contact": "Mg", "face": "(10-10)"}, "system": "monolayer SnSe₂ on Mg(10-10)", "channel": "SnSe₂", "contact": "Mg", "contact_structure": "hcp", "contact_face": "(10-10)", "method": "One unstrained sheet on a slab of the contact, relaxed in r²SCAN+rVV10 by our DFT code, with 0.1 eV of Gaussian smearing, from a structure that the learned potential PET-MAD had chosen and relaxed. The free sheet's HSE06 band edges, with spin–orbit shifts from r²SCAN in VASP, are placed by the electrostatic potential at the sheet's innermost atoms. The values are the cells' weighted mean.", "check_against_measurements": {"summary": "Against published spectra of 18 monolayers on clean conductors (such as those of Bruix et al.), hole barriers were 0.20 eV off (root mean square, and 0.64 at worst), and the change from one channel to another 0.13 eV off, while three monolayer transistors' electron barriers (Xing et al. and Liu et al.) were 0.16 to 0.63 eV under the calculated ones. The change from one contact to another is much less sure: in those spectra it was 0.23 eV off, no better than predicting no change (0.20), and in devices, mostly of thicker flakes that were calculated as one sheet, it was 0.34 eV off against 0.42, a gain that rests on one laboratory's series, with only 5 of 14 large calculated changes measured at half their size or more. One more measured contact gave no result, as its relaxation didn't settle. A later comparison, with one spectrum each of MoSSe, WSSe, PtTe₂, phosphorene, arsenene and PbI₂ (such as that of Sakano et al.), was worse: their hole barriers were 0.38 eV off (0.73 for phosphorene), and a change of channel 0.41 eV, against 0.73 for predicting none. Beyond those, only the dichalcogenides of Mo and W, PtSe₂, InSe and GaSe were compared. The other properties, the metallic compounds and most of the other contacts weren't.", "properties": {"electron barrier": {"bar": "missed, with an error of 0.23 eV in a change of contact in spectra, against 0.20 for predicting no change, though it met the bar in devices and, over all the spectra, for a change of channel", "least_change_taken_as_resolved": "0.45 eV"}, "hole barrier": {"bar": "missed, with an error of 0.23 eV in a change of contact in spectra, against 0.20 for predicting no change, though it met the bar in devices and, over all the spectra, for a change of channel", "least_change_taken_as_resolved": "0.45 eV"}}, "failed": {"a barrier's change between two contacts, against spectra": "an error in a change of 0.23 eV, against a bar of 0.40 and 0.20 for predicting no change, though it beat that against devices"}}, "limits": "This is an ideal, clean and static contact to an undoped sheet, unlike a metal that is evaporated straight onto one. The free sheet's edges are moved rigidly, which leaves out the contact's screening of the gap and the mixing of their states. Barriers read from transistors can be far lower. Only pure Fe, Co and Ni have spin, and no charge density wave is looked for, though a contact's free top layer can relax into one. The sheet can shift one thin slab's work function by up to about 0.3 eV.", "caution": "Some of these results are doubtful; see the notes after them.", "definitions": "The electron barrier is the sheet's conduction edge less the Fermi level, and the hole barrier the Fermi level less its valence edge. The spacing is between the two facing planes of atoms. The work of separation parts the two without letting either relax.", "free_sheet": {"structure": "1T", "lattice_A": [3.816, 3.816], "ionisation_energy_eV": 6.482, "electron_affinity_eV": 5.047}, "values": {"electron_barrier_eV": -0.293, "hole_barrier_eV": 1.728, "work_function_of_slab_underside_eV": 3.716, "vacuum_level_change_on_adding_sheet_eV": 0.966, "rigid_work_of_separation_J_per_m2": 7.579, "spacing_between_outer_planes_A": -0.447}, "cells": [{"contact_thickness": "8 planes", "contact_strains": [0.0414, -0.012], "area_A2": 100.9, "weight": 0.5, "values": {"electron_barrier_eV": -0.476, "hole_barrier_eV": 1.911, "work_function_of_slab_underside_eV": 3.726, "vacuum_level_change_on_adding_sheet_eV": 0.846, "rigid_work_of_separation_J_per_m2": 7.529, "spacing_between_outer_planes_A": 0.173}, "largest_force_eV_per_A": 0.033, "structure_from_learned_potential": {"cell_A": [[0.0, 6.61, 0.0], [-15.265, 0.0, 0.0], [0.0, 0.0, 29.506]], "symbols": ["Sn", "Se", "Se", "Sn", "Se", "Se", "Sn", "Se", "Se", "Sn", "Se", "Se", "Sn", "Se", "Se", "Sn", "Se", "Se", "Sn", "Se", "Se", "Sn", "Se", "Se", "Mg", "Mg", "Mg", "Mg", "Mg", "Mg", "Mg", "Mg", "Mg", "Mg", "Mg", "Mg", "Mg", "Mg", "Mg", "Mg", "Mg", "Mg", "Mg", "Mg", "Mg", "Mg", "Mg", "Mg", "Mg", "Mg", "Mg", "Mg", "Mg", "Mg", "Mg", "Mg", "Mg", "Mg", "Mg", "Mg", "Mg", "Mg", "Mg", "Mg", "Mg", "Mg", "Mg", "Mg", "Mg", "Mg", "Mg", "Mg"], "positions_A": [[-15.59, 4.113, 20.792], [-15.675, 6.415, 22.098], [-13.474, 5.554, 16.73], [-17.58, 7.589, 20.531], [-17.519, 9.646, 22.323], [-15.553, 8.883, 17.249], [-11.948, 4.23, 20.897], [-11.809, 6.365, 22.506], [-9.856, 5.57, 17.2], [-13.584, 7.539, 20.873], [-13.746, 9.679, 22.492], [-11.906, 8.863, 16.811], [-7.998, 4.269, 20.543], [-8.039, 6.322, 22.349], [-6.12, 5.513, 16.636], [-9.969, 7.39, 20.805], [-9.879, 9.694, 22.132], [-7.967, 8.731, 16.732], [-4.033, 4.141, 20.657], [-4.209, 6.401, 22.074], [-2.123, 5.404, 16.691], [-6.251, 7.423, 20.696], [-6.078, 9.707, 22.051], [-3.944, 8.82, 16.614], [-9.895, 3.398, 15.737], [-5.998, 3.238, 15.589], [1.679, 3.582, 18.402], [-11.816, 0.215, 18.386], [-4.069, -0.054, 15.595], [-0.233, 0.132, 15.757], [-7.691, 6.651, 18.265], [-1.933, 3.245, 15.228], [-13.916, 3.279, 15.383], [-8.086, -0.05, 15.265], [-2.414, 3.38, 18.271], [-11.483, 0.04, 15.31], [-10.176, 4.957, 13.018], [-5.088, 4.957, 13.018], [0.0, 4.957, 13.018], [-10.176, 1.652, 13.018], [-5.088, 1.652, 13.018], [0.0, 1.652, 13.018], [-7.632, 6.61, 12.374], [-2.544, 6.61, 12.374], [-12.721, 6.61, 12.374], [-7.632, 3.305, 12.374], [-2.544, 3.305, 12.374], [-12.721, 3.305, 12.374], [-10.176, 6.61, 10.34], [-5.088, 6.61, 10.34], [0.0, 6.61, 10.34], [-10.176, 3.305, 10.34], [-5.088, 3.305, 10.34], [0.0, 3.305, 10.34], [-7.632, 1.652, 9.693], [-2.544, 1.652, 9.693], [-12.721, 1.652, 9.693], [-7.632, 4.957, 9.693], [-2.544, 4.957, 9.693], [-12.721, 4.957, 9.693], [-10.176, 1.652, 7.636], [-5.088, 1.652, 7.636], [0.0, 1.652, 7.636], [-10.176, 4.957, 7.636], [-5.088, 4.957, 7.636], [0.0, 4.957, 7.636], [-7.632, 3.305, 7.0], [-2.544, 3.305, 7.0], [-12.721, 3.305, 7.0], [-7.632, 6.61, 7.0], [-2.544, 6.61, 7.0], [-12.721, 6.61, 7.0]]}, "structure_after_dft": {"cell_A": [[0.0, 6.61, 0.0], [-15.265, 0.0, 0.0], [0.0, 0.0, 29.506]], "symbols": ["Sn", "Se", "Se", "Sn", "Se", "Se", "Sn", "Se", "Se", "Sn", "Se", "Se", "Sn", "Se", "Se", "Sn", "Se", "Se", "Sn", "Se", "Se", "Sn", "Se", "Se", "Mg", "Mg", "Mg", "Mg", "Mg", "Mg", "Mg", "Mg", "Mg", "Mg", "Mg", "Mg", "Mg", "Mg", "Mg", "Mg", "Mg", "Mg", "Mg", "Mg", "Mg", "Mg", "Mg", "Mg", "Mg", "Mg", "Mg", "Mg", "Mg", "Mg", "Mg", "Mg", "Mg", "Mg", "Mg", "Mg", "Mg", "Mg", "Mg", "Mg", "Mg", "Mg", "Mg", "Mg", "Mg", "Mg", "Mg", "Mg"], "positions_A": [[-15.621, 3.969, 20.643], [-15.588, 6.366, 21.866], [-13.555, 5.437, 16.883], [-17.517, 7.599, 20.526], [-17.565, 9.529, 22.417], [-15.592, 8.9, 16.733], [-12.04, 4.391, 20.689], [-11.823, 6.44, 22.462], [-9.846, 5.593, 16.753], [-13.507, 7.692, 20.683], [-13.751, 9.731, 22.445], [-11.87, 8.743, 16.959], [-8.04, 4.267, 20.524], [-7.986, 6.229, 22.402], [-6.195, 5.654, 16.312], [-9.917, 7.285, 20.721], [-9.959, 9.689, 21.922], [-7.952, 8.825, 17.262], [-3.981, 3.979, 20.642], [-4.119, 6.286, 21.97], [-2.22, 5.526, 17.246], [-6.265, 7.281, 20.654], [-6.156, 9.595, 21.958], [-3.982, 8.963, 16.332], [-9.838, 3.201, 15.878], [-6.256, 3.224, 15.68], [1.486, 3.246, 18.357], [-11.693, -0.106, 18.369], [-3.918, -0.068, 15.676], [-0.341, -0.094, 15.86], [-7.785, 6.398, 18.201], [-2.029, 3.74, 15.267], [-13.576, 3.325, 15.282], [-8.157, 0.439, 15.266], [-2.379, 3.11, 18.214], [-11.828, 0.067, 15.288], [-10.176, 4.957, 13.081], [-5.088, 4.957, 13.081], [0.0, 4.957, 13.081], [-10.176, 1.652, 13.081], [-5.088, 1.652, 13.081], [0.0, 1.652, 13.081], [-7.632, 6.61, 12.391], [-2.544, 6.61, 12.391], [-12.721, 6.61, 12.391], [-7.632, 3.305, 12.391], [-2.544, 3.305, 12.391], [-12.721, 3.305, 12.391], [-10.176, 6.61, 10.362], [-5.088, 6.61, 10.362], [0.0, 6.61, 10.362], [-10.176, 3.305, 10.362], [-5.088, 3.305, 10.362], [0.0, 3.305, 10.362], [-7.632, 1.652, 9.715], [-2.544, 1.652, 9.715], [-12.721, 1.652, 9.715], [-7.632, 4.957, 9.715], [-2.544, 4.957, 9.715], [-12.721, 4.957, 9.715], [-10.176, 1.652, 7.651], [-5.088, 1.652, 7.651], [0.0, 1.652, 7.651], [-10.176, 4.957, 7.651], [-5.088, 4.957, 7.651], [0.0, 4.957, 7.651], [-7.632, 3.305, 7.061], [-2.544, 3.305, 7.061], [-12.721, 3.305, 7.061], [-7.632, 6.61, 7.061], [-2.544, 6.61, 7.061], [-12.721, 6.61, 7.061]]}}, {"contact_thickness": "10 planes", "contact_strains": [0.0414, -0.012], "area_A2": 100.9, "weight": 0.5, "values": {"electron_barrier_eV": -0.109, "hole_barrier_eV": 1.544, "work_function_of_slab_underside_eV": 3.707, "vacuum_level_change_on_adding_sheet_eV": 1.085, "rigid_work_of_separation_J_per_m2": 7.628, "spacing_between_outer_planes_A": -1.068}, "largest_force_eV_per_A": 0.016, "structure_from_learned_potential": {"cell_A": [[0.0, 6.61, 0.0], [-15.265, 0.0, 0.0], [0.0, 0.0, 32.02]], "symbols": ["Sn", "Se", "Se", "Sn", "Se", "Se", "Sn", "Se", "Se", "Sn", "Se", "Se", "Sn", "Se", "Se", "Sn", "Se", "Se", "Sn", "Se", "Se", "Sn", "Se", "Se", "Mg", "Mg", "Mg", "Mg", "Mg", "Mg", "Mg", "Mg", "Mg", "Mg", "Mg", "Mg", "Mg", "Mg", "Mg", "Mg", "Mg", "Mg", "Mg", "Mg", "Mg", "Mg", "Mg", "Mg", "Mg", "Mg", "Mg", "Mg", "Mg", "Mg", "Mg", "Mg", "Mg", "Mg", "Mg", "Mg", "Mg", "Mg", "Mg", "Mg", "Mg", "Mg", "Mg", "Mg", "Mg", "Mg", "Mg", "Mg", "Mg", "Mg", "Mg", "Mg", "Mg", "Mg", "Mg", "Mg", "Mg", "Mg", "Mg", "Mg"], "positions_A": [[-13.424, 1.141, 23.275], [-13.289, 3.291, 24.967], [-11.242, 2.4, 18.729], [-15.269, 4.482, 23.683], [-15.258, 6.737, 25.02], [-13.312, 5.544, 19.698], [-9.614, 1.115, 23.374], [-9.473, 3.364, 24.764], [-7.642, 2.494, 19.835], [-11.464, 4.414, 23.403], [-11.484, 6.628, 24.864], [-9.518, 5.686, 19.101], [-5.664, 1.113, 23.345], [-5.792, 3.351, 24.745], [-4.011, 2.38, 18.731], [-7.638, 4.458, 23.033], [-7.627, 6.602, 24.728], [-5.733, 5.687, 19.134], [-1.817, 1.148, 23.271], [-1.986, 3.295, 24.965], [0.004, 2.195, 19.625], [-3.805, 4.399, 23.377], [-3.783, 6.628, 24.817], [-1.926, 5.54, 19.652], [-11.213, 4.297, 20.467], [-4.024, 4.308, 20.429], [-0.003, 4.361, 20.854], [-9.733, 1.231, 20.46], [-5.536, 1.261, 20.454], [0.02, 0.033, 18.231], [-7.616, 4.196, 17.87], [-3.526, 6.586, 17.874], [-11.736, 6.596, 17.883], [-7.633, 0.763, 17.891], [-1.692, 3.348, 18.011], [-13.566, 3.382, 18.0], [-10.176, 4.957, 15.695], [-5.088, 4.957, 15.695], [0.0, 4.957, 15.695], [-10.176, 1.652, 15.695], [-5.088, 1.652, 15.695], [0.0, 1.652, 15.695], [-7.632, 6.61, 15.017], [-2.544, 6.61, 15.017], [-12.721, 6.61, 15.017], [-7.632, 3.305, 15.017], [-2.544, 3.305, 15.017], [-12.721, 3.305, 15.017], [-10.176, 6.61, 13.025], [-5.088, 6.61, 13.025], [0.0, 6.61, 13.025], [-10.176, 3.305, 13.025], [-5.088, 3.305, 13.025], [0.0, 3.305, 13.025], [-7.632, 1.652, 12.352], [-2.544, 1.652, 12.352], [-12.721, 1.652, 12.352], [-7.632, 4.957, 12.352], [-2.544, 4.957, 12.352], [-12.721, 4.957, 12.352], [-10.176, 1.652, 10.34], [-5.088, 1.652, 10.34], [0.0, 1.652, 10.34], [-10.176, 4.957, 10.34], [-5.088, 4.957, 10.34], [0.0, 4.957, 10.34], [-7.632, 3.305, 9.667], [-2.544, 3.305, 9.667], [-12.721, 3.305, 9.667], [-7.632, 6.61, 9.667], [-2.544, 6.61, 9.667], [-12.721, 6.61, 9.667], [-10.176, 3.305, 7.631], [-5.088, 3.305, 7.631], [0.0, 3.305, 7.631], [-10.176, 6.61, 7.631], [-5.088, 6.61, 7.631], [0.0, 6.61, 7.631], [-7.632, 4.957, 7.0], [-2.544, 4.957, 7.0], [-12.721, 4.957, 7.0], [-7.632, 1.652, 7.0], [-2.544, 1.652, 7.0], [-12.721, 1.652, 7.0]]}, "structure_after_dft": {"cell_A": [[0.0, 6.61, 0.0], [-15.265, 0.0, 0.0], [0.0, 0.0, 32.02]], "symbols": ["Sn", "Se", "Se", "Sn", "Se", "Se", "Sn", "Se", "Se", "Sn", "Se", "Se", "Sn", "Se", "Se", "Sn", "Se", "Se", "Sn", "Se", "Se", "Sn", "Se", "Se", "Mg", "Mg", "Mg", "Mg", "Mg", "Mg", "Mg", "Mg", "Mg", "Mg", "Mg", "Mg", "Mg", "Mg", "Mg", "Mg", "Mg", "Mg", "Mg", "Mg", "Mg", "Mg", "Mg", "Mg", "Mg", "Mg", "Mg", "Mg", "Mg", "Mg", "Mg", "Mg", "Mg", "Mg", "Mg", "Mg", "Mg", "Mg", "Mg", "Mg", "Mg", "Mg", "Mg", "Mg", "Mg", "Mg", "Mg", "Mg", "Mg", "Mg", "Mg", "Mg", "Mg", "Mg", "Mg", "Mg", "Mg", "Mg", "Mg", "Mg"], "positions_A": [[-13.256, 2.707, 23.068], [-13.19, 4.843, 24.623], [-11.163, 1.953, 18.788], [-15.248, 5.849, 23.255], [-15.162, 8.118, 24.666], [-13.267, 5.132, 19.872], [-9.666, 2.554, 22.993], [-9.383, 4.764, 24.532], [-7.595, 1.945, 19.904], [-11.197, 5.837, 22.972], [-11.446, 8.072, 24.603], [-9.595, 5.229, 18.873], [-5.464, 2.511, 22.964], [-5.743, 4.788, 24.534], [-4.06, 1.938, 18.774], [-7.512, 5.936, 22.825], [-7.527, 8.123, 24.354], [-5.654, 5.22, 18.813], [-1.784, 2.715, 23.196], [-1.88, 4.798, 24.785], [0.022, 1.925, 19.084], [-3.912, 5.85, 22.974], [-3.676, 8.045, 24.585], [-1.993, 5.11, 19.85], [-11.101, 3.825, 20.62], [-4.19, 3.837, 20.566], [0.001, 3.723, 20.943], [-9.687, 0.632, 20.602], [-5.512, 0.593, 20.584], [0.008, -0.509, 18.559], [-7.648, 3.629, 18.008], [-3.245, 6.294, 17.926], [-11.98, 6.305, 17.958], [-7.633, 0.264, 17.959], [-1.93, 3.211, 17.982], [-13.299, 3.23, 17.989], [-10.176, 4.957, 15.957], [-5.088, 4.957, 15.957], [0.0, 4.957, 15.957], [-10.176, 1.652, 15.957], [-5.088, 1.652, 15.957], [0.0, 1.652, 15.957], [-7.632, 6.61, 15.029], [-2.544, 6.61, 15.029], [-12.721, 6.61, 15.029], [-7.632, 3.305, 15.029], [-2.544, 3.305, 15.029], [-12.721, 3.305, 15.029], [-10.176, 6.61, 13.174], [-5.088, 6.61, 13.174], [0.0, 6.61, 13.174], [-10.176, 3.305, 13.174], [-5.088, 3.305, 13.174], [0.0, 3.305, 13.174], [-7.632, 1.652, 12.38], [-2.544, 1.652, 12.38], [-12.721, 1.652, 12.38], [-7.632, 4.957, 12.38], [-2.544, 4.957, 12.38], [-12.721, 4.957, 12.38], [-10.176, 1.652, 10.411], [-5.088, 1.652, 10.411], [0.0, 1.652, 10.411], [-10.176, 4.957, 10.411], [-5.088, 4.957, 10.411], [0.0, 4.957, 10.411], [-7.632, 3.305, 9.69], [-2.544, 3.305, 9.69], [-12.721, 3.305, 9.69], [-7.632, 6.61, 9.69], [-2.544, 6.61, 9.69], [-12.721, 6.61, 9.69], [-10.176, 3.305, 7.694], [-5.088, 3.305, 7.694], [0.0, 3.305, 7.694], [-10.176, 6.61, 7.694], [-5.088, 6.61, 7.694], [0.0, 6.61, 7.694], [-7.632, 4.957, 7.025], [-2.544, 4.957, 7.025], [-12.721, 4.957, 7.025], [-7.632, 1.652, 7.025], [-2.544, 1.652, 7.025], [-12.721, 1.652, 7.025]]}}], "notes_on_the_results": {"notes": ["the two cells' spacings differ by over 0.5 Å, so they are bound in unlike ways, and their mean is neither one's", "in the first cell, the contact's top atoms have rearranged, by up to 2.75 Å over the learned potential's relaxation and DFT's, while the slab's underside was held flat, so the barriers and the step in the vacuum level include any change that this makes in the contact", "in the first cell, the atoms of the sheet's lowest plane lie from −0.32 to 0.63 Å over the contact's top plane, and the barriers are means over places that differ by up to 0.28 eV", "in the second cell, the contact's top atoms have rearranged, by up to 1.96 Å over the learned potential's relaxation and DFT's, while the slab's underside was held flat, so the barriers and the step in the vacuum level include any change that this makes in the contact", "in the second cell, the atoms of the sheet's lowest plane lie from −1.54 to −0.41 Å over the contact's top plane, and the barriers are means over places that differ by up to 0.11 eV", "in the slab's own method the sheet's conduction edge lies at −0.48 eV from the Fermi level, so with 0.1 eV of smearing electrons enter that band and hold the Fermi level there; the electron barrier uses HSE06's edge with its spin–orbit shift, which lies at +0.19 eV from that one", "a bond in the sheet has changed by over 10%, so the barriers only say where the free sheet's edges would lie"]}, "run_times": ["starting structure from the learned potential PET-MAD, 2 runs (72 to 84 atoms): 88 to 133 s each on 16 vCPUs (AMD EPYC).", "r²SCAN+rVV10 relaxation in our DFT code, 3 runs (72 to 84 atoms): 521 to 2,831 s each on 16 vCPUs (AMD EPYC).", "r²SCAN+rVV10 single point in our DFT code, 2 runs (72 to 84 atoms): 108 to 161 s each on 60 vCPUs (Intel Xeon).", "r²SCAN+rVV10 single points on the whole and its two parts in our DFT code, 2 runs (72 to 84 atoms): 266 to 821 s each on 16 vCPUs (AMD EPYC, Intel Xeon)."]}